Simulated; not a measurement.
{"formula": "C4H8Cl3NO", "space_group": "Cc", "property": "relaxed structure and formation energy", "method": {"name": "r²SCAN+rVV10", "program": "dft", "known_error": "On molecular and organic crystals with hydrogen in our tests, none with a Hubbard U, it put 14 formation energies 0.1 eV per atom below their measured enthalpies, and made volumes 5% too small, on average. Its competing phases and elements may have used any of our builds. Put on one zero, their energies agreed within 0.13 meV per atom in nine of ten, but about one magnetic run in fifty ended in another state."}, "notes": ["The hull is built from a list of measured and predicted phases of these elements, in the same method. Most of those were relaxed by a learned potential and then loosely by DFT, which in a few left the potential's cell as it was.", "The formation energy leaves out zero-point energy, which matters with so much hydrogen.", "The cohesive energy is relative to free atoms, and not to free molecules.", "An organic compound can lie far above the hull and still keep, since its bonds change only over high barriers.", "The groups are judged by their atoms' distances, and leave out bonds to metals.", "A label such as C1 counts that element's sites, in the structure's order.", "The formation energy is relative to graphite, H₂ molecules, O₂ molecules, N₂ molecules and Cl₂ molecules.", "Our list of phases has no other structure of this formula, so none was compared.", "In a crystal of molecules, the gap in r²SCAN+rVV10 was typically 35 to 45% narrower than by G₀W₀ in our tests."], "values": {"formation_energy_eV_per_atom": -0.325, "energy_above_hull_meV_per_atom": 285, "cohesive_energy_eV_per_atom": 3.92, "band_gap_eV": 4.04, "gap_is_direct": false, "least_direct_gap_eV": 4.17, "density_g_per_cm3": 1.58, "volume_Å3_per_atom": 11.91, "magnetic_order": "none", "covalent_groups_of_non_metals_per_formula_unit": {"CHCl3": 1, "C3H7NO": 1}, "dimensions_of_bonding": 0, "is_polar": true, "nearest_neighbours_Å": {"C–H": 1.09, "C–O": 1.24, "C–N": 1.33, "C–Cl": 1.77}, "neighbours": {"C1": "1 H at 1.09 Å and 3 Cl (2 at 1.77 and 1 at 1.78 Å)", "C2": "1 H at 1.10 Å, 1 O at 1.24 Å and 1 N at 1.33 Å (O–C–N 125°)", "C3 and C4": "3 H at 1.09 Å and 1 N at 1.45 Å", "H1, H2, H3, H4, H5, H6, H7 and H8": "1 C at 1.09 to 1.10 Å", "O": "1 C at 1.24 Å", "N": "3 C (1 at 1.33 and 2 at 1.45 Å)", "Cl1, Cl2 and Cl3": "1 C at 1.77 to 1.78 Å"}, "lowest_mixture_of_other_formulas": [{"formula": "(H3O)Cl", "space_group": "R3m", "share_of_atoms": 0.294, "formation_energy_eV_per_atom": -0.969, "structure_is_from": "the Materials Project"}, {"formula": "NH4(HCl)3Cl", "space_group": "R3c", "share_of_atoms": 0.235, "formation_energy_eV_per_atom": -0.674, "structure_is_by_analogy": true}, {"formula": "NH4Cl", "space_group": "P-43m", "share_of_atoms": 0.235, "formation_energy_eV_per_atom": -0.706, "structure_is_from": "the Materials Project"}, {"formula": "C", "share_of_atoms": 0.235}], "energy_above_that_mixture_meV_per_atom": 285}, "measured": ["Measured at 185 K: a = 8.284 Å, b = 8.670 Å, c = 12.829 Å and β = 107.10° (Yufit and Howard, CrystEngComm, 2009; COD 7211800). The relaxed volume is 8.1% smaller. In the measured cell, the relaxed fractional coordinates put every atom but H within 0.12 Å of its measured place, and every H within 0.35 Å. A measured place of H is often rough, above all where it was found with X-rays, which hardly see H and put it too near the atom that it is bonded to.", "Measured: volume 12.95 Å³/atom (185 K, diffraction)."], "structure": {"cell": {"a": 8.118, "b": 8.568, "c": 12.263, "beta": 108.33}, "sites": [["C", "4a", 0, 0.0053, 0], ["C", "4a", 0.0108, 0.3049, 0.2221], ["C", "4a", 0.0207, 0.413, 0.7086], ["C", "4a", 0.3712, 0.0371, 0.8325], ["H", "4a", 0.0627, 0.0974, 0.0601], ["H", "4a", 0.0817, 0.4431, 0.6442], ["H", "4a", 0.1106, 0.3441, 0.7766], ["H", "4a", 0.2496, 0.0231, 0.2885], ["H", "4a", 0.3429, 0.1513, 0.8615], ["H", "4a", 0.4421, 0.0321, 0.4075], ["H", "4a", 0.4041, 0.1565, 0.1699], ["H", "4a", 0.4588, 0.2919, 0.7604], ["O", "4a", 0.0945, 0.2816, 0.1551], ["N", "4a", 0.4738, 0.055, 0.7558], ["Cl", "4a", 0.1523, 0.1465, 0.5068], ["Cl", "4a", 0.324, 0.4348, 0.0423], ["Cl", "4a", 0.425, 0.4125, 0.3605]], "relaxed_in": "r²SCAN+rVV10", "before_relaxation": {"source": "a measured one from the Crystallography Open Database", "space_group": "Cc", "cell": {"a": 8.284, "b": 8.67, "c": 12.829, "beta": 107.1}, "sites": [["C", "4a", 0, 0.0112, 0], ["C", "4a", 0.0135, 0.3067, 0.2192], ["C", "4a", 0.0161, 0.417, 0.7022], ["C", "4a", 0.371, 0.0395, 0.8237], ["H", "4a", 0.0306, 0.102, 0.0438], ["H", "4a", 0.0386, 0.438, 0.6318], ["H", "4a", 0.0916, 0.35, 0.7598], ["H", "4a", 0.2706, 0.038, 0.2908], ["H", "4a", 0.3426, 0.155, 0.8488], ["H", "4a", 0.4246, 0.024, 0.3878], ["H", "4a", 0.4336, 0.139, 0.1738], ["H", "4a", 0.4726, 0.28, 0.7628], ["O", "4a", 0.0963, 0.2837, 0.1562], ["N", "4a", 0.4695, 0.0559, 0.7485], ["Cl", "4a", 0.1481, 0.1376, 0.5045], ["Cl", "4a", 0.3336, 0.4397, 0.0457], ["Cl", "4a", 0.4236, 0.415, 0.3674]]}}, "notes_on_the_results": {"notes": ["DFT reaches this structure both by itself and after a learned potential has taken the relaxation's first steps. No distortion of lower symmetry was looked for, except any that an order of spins or orbitals brings, so the crystal may be unstable against one.", "Its volume ends 8% smaller than in the measured structure from which it began. The calculation leaves out thermal and zero-point expansion.", "The strongest bonds, judged by their lengths, form separate C₃H₇ON and CHCl₃ groups, and the shortest contact between those is H–O at 1.93 Å. Between atoms other than H it is O–Cl at 2.95 Å.", "The relaxed crystal is itself among the listed phases, and the Materials Project or the COD lists a sample in its space group.", "No moments survive from a start with parallel spins.", "The band gap is indirect, from Γ to the zone-boundary point k = (0, 1, 0). The least direct gap lies at the zone-boundary point k = (0.5, 0.5, −0.5). Here k is in the reciprocal axes of the conventional cell."]}, "run_times": {"relaxation_and_ground_state": ["The learned potential PET-MAD, first guess at the structure, which DFT may not use (34 atoms): 21 s on 4 vCPUs (AMD EPYC).", "r²SCAN+rVV10 single point, 2 runs (34 atoms, 24 k-points, spin-polarised): 13 to 18 s each on 16 vCPUs (Intel Xeon).", "r²SCAN+rVV10 relaxation, 4 runs (34 atoms): from 9 s (18 k-points, 3 steps) to 39 s (24 k-points, 15 steps) on 16 vCPUs (Intel Xeon), summing to 90 s.", "r²SCAN+rVV10 single point with band energies, 3 runs (34 atoms, 24 k-points): from 11 s (bands at 15 k-points) to 23 s (bands at 78 k-points) on 16 vCPUs (Intel Xeon), summing to 48 s.", "Together these used 46 vCPU-minutes."]}}